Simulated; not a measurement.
{"formula": "BeIn2Cl4", "space_group": "I-42m", "property": "relaxed structure and formation energy", "method": {"name": "r²SCAN+rVV10", "program": "dft"}, "notes": ["The hull is built from a list of measured and predicted phases of these elements, in the same method. Most of those were relaxed by a learned potential and then loosely by DFT, which in a few left the potential's cell as it was.", "The formation energy is relative to hcp Be, fcc In and Cl₂ molecules."], "caution": "Some of these results are doubtful; see the notes after them.", "values": {"formation_energy_eV_per_atom": -1.336, "energy_above_hull_meV_per_atom": 0, "cohesive_energy_eV_per_atom": 3.4, "band_gap_eV": 0.35, "gap_is_direct": true, "least_direct_gap_eV": 0.35, "density_g_per_cm3": 3.85, "volume_Å3_per_atom": 23.45, "magnetic_order": "none", "dimensions_of_bonding": 3, "is_polar": false, "nearest_neighbours_Å": {"Be–Cl": 2.03, "In–In": 2.79}, "neighbours": {"Be": "4 Cl at 2.03 Å [BeCl₄ tetrahedron]", "In": "2 In at 2.79 Å and 4 Cl at 2.92 Å [InCl₄, with angles of 90 and 173°]", "Cl": "1 Be at 2.03 Å and 2 In at 2.92 Å"}, "lowest_mixture_of_other_formulas": [{"formula": "BeInCl3", "space_group": "C2/m", "share_of_atoms": 0.714, "formation_energy_eV_per_atom": -1.438, "structure_is_by_analogy": true}, {"formula": "In7Cl9", "space_group": "Pa-3", "share_of_atoms": 0.254, "formation_energy_eV_per_atom": -1.137, "structure_is_from": "the Materials Project"}, {"formula": "In", "share_of_atoms": 0.032}], "energy_above_that_mixture_meV_per_atom": -20}, "structure": {"cell": {"a": 7.667, "c": 5.585}, "sites": [["Be", "2a", 0, 0, 0], ["In", "4d", 0, 0.5, 0.25], ["Cl", "8i", 0.15, 0.15, 0.2177]], "relaxed_in": "r²SCAN+rVV10", "before_relaxation": {"source": "a calculated one from the Alexandria database", "space_group": "Fmm2", "cell": {"a": 10.026, "b": 11.012, "c": 9.886}, "sites": [["Be", "4a", 0, 0, 0], ["In", "8b", 0.25, 0.25, 0.2297], ["Cl", "8c", 0, 0.1564, 0.8875], ["Cl", "8d", 0.169, 0, 0.1145]]}}, "notes_on_the_results": {"notes": ["DFT reaches this structure both by itself and after a learned potential has taken the relaxation's first steps. No distortion of lower symmetry was looked for, except any that an order of spins or orbitals brings, so the crystal may be unstable against one.", "With a gap as narrow as this crystal's, r²SCAN+rVV10 can put the wrong valley lowest, as it does in Ge.", "The crystal's relaxation began in space group Fmm2 with 7 atoms in the primitive cell, and ended within 0.03 Å of the higher symmetry of space group I-42m.", "Through its 4 Cl, Be shares corners with 8 In. Through its 4 Cl, In shares corners with 4 Be and 4 In (In–Cl–In 136°).", "Another structure of this formula, one from our own calculations in space group P2_1/m, lies 14 meV per atom above the crystal.", "No moments survive from a start with parallel spins.", "The band gap is direct, at the zone-boundary point k = (1, 0, 0). Here k is in the reciprocal axes of the conventional cell.", "In r²SCAN+rVV10, a gap as narrow as this crystal's is often half the real one, or less."], "on_the_method": {"known_error": "On compounds with a large volume per atom in our tests, it missed measured formation enthalpies by 0.06 eV per atom and volumes by 1.7% on average. Its competing phases and elements may have used any of our builds. Put on one zero, their energies agreed within 0.13 meV per atom in nine of ten, but about one magnetic run in fifty ended in another state."}}, "run_times": {"relaxation_and_ground_state": ["The learned potential PET-MAD, first guess at the structure, which DFT may not use (7 atoms): 9 s on 4 vCPUs (AMD EPYC).", "r²SCAN+rVV10 single point, 4 runs (7 atoms): from 8 s (96 k-points, light settings) to 13 s (96 k-points, spin-polarised, light settings) on 4 vCPUs (Intel Xeon), summing to 45 s.", "r²SCAN+rVV10 relaxation, 4 runs (7 atoms): from 11 s (4×4×4 k-mesh, 5 steps) to 33 s (3×3×3 k-mesh, 16 steps) on 4 vCPUs (Intel Xeon), summing to 86 s.", "r²SCAN+rVV10 relaxation (7 atoms, 256 k-points, 5 steps): 15 s on 16 vCPUs (Intel Xeon).", "r²SCAN+rVV10 single point with band energies, 2 runs (7 atoms, 160 k-points): 9 s (bands at 3 k-points) and 20 s (bands at 89 k-points) on 4 vCPUs (Intel Xeon).", "Together these used 15 vCPU-minutes."]}}